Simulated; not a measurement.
{"formula": "Pd6S", "space_group": "P-31c", "property": "optical response and colour of a metal", "method": {"name": "r²SCAN", "program": "dft", "known_error": "In our tests on 21 metals, its reflectance near 633 nm missed the measured one by 4 percentage points in the median, but by 19 to 28 in copper, TiN and AuAl₂, and in an earlier test by 38 in VN."}, "notes": ["The spectrum is that of independent particles, without local fields or spin–orbit coupling. The free electrons' damping isn't calculated, but taken as 0.1 eV. The transitions between bands are smeared by 0.1 eV, and their lifetimes, which would smooth peaks and dips, are left out.", "A reflectance is a flat surface's at normal incidence, and the colour is that of its mirror reflection in daylight. They and ε are means over polarisations. The film is free-standing and has that mean ε, and the sunlight is AM1.5G. The sphere is far smaller than the wavelength, and a value for a range is a mean over photon energy.", "The lowest plasmon is taken as the first energy at which ε₁ rises through zero with an ε₂ under 2, or under 5 if that zero is sharp."], "structure": {"cell": {"a": 5.083, "c": 9.59}, "sites": [["Pd", "12i", 0.0308, 0.3374, 0.6163], ["S", "2c", "1/3", "2/3", 0.25]], "relaxed_in": "r²SCAN", "starting_structure": "a calculated one, made by putting other elements into a structure from the Materials Project or the Crystallography Open Database and relaxing it with the learned potential PET-OMat"}, "values": {"unscreened_plasma_energy_of_free_electrons_eV": 3.39, "least_unscreened_plasma_energy_over_polarisations_eV": 3.05, "polarisation_of_plasmon_and_onset": "across c", "lowest_plasmon_eV": null, "interband_onset_eV": null, "reflectance_percent": {"450 nm": 50, "550 nm": 54, "633 nm": 59, "650 nm": 59}, "permittivity_at_633_nm": {"ε1": -5.2, "ε2": 21}, "interband_ε2": {"0.5 eV": 65, "0.75 eV": 47, "1 eV": 44, "1.25 eV": 39, "1.5 eV": 28, "2 eV": 20, "3 eV": 12, "5 eV": 4.8}, "plasmonic_quality_−ε1/ε2_at_633_nm": 0.25, "colour_CIELAB": {"L*": 79, "a*": 2, "b*": 5, "C*": 5}, "sunlight_absorbed_by_an_opaque_piece_percent": 40, "daylight_through_a_10_nm_film_percent": 26, "width_of_hyperbolic_range_eV": 0.0, "absorption_of_a_small_sphere_in_water_um2_per_um3": {"400 to 700 nm": 17, "700 to 1350 nm": 4.6}, "mean_interband_ε2_from_800_to_2500_nm": 43}, "ground_state": {"method": "r²SCAN", "program": "dft", "energy_above_hull_meV_per_atom": 4, "magnetic_order": "none"}, "notes_on_the_results": {"notes": ["The free electrons' plasma energy is 3.39 eV (3.5 across c and 3.1 along c). The plasmon is given for light polarised across c, where the crystal conducts best. That polarisation's ε₁ first rises through zero at 6.02 eV, but with an ε₂ of 3.9 that is too damped to count as a plasmon. With such a loss a zero counts only if its width is under a fifth of its energy, and this one's width is more than that energy. That polarisation has no plasmon up to 24 eV.", "For light polarised across c, the ε₂ of the transitions between bands is already over 1 at 0.3 eV, the lowest energy that is looked at, so no onset is given.", "At 633 nm, depending on the polarisation, it reflects 57% across c and 64% along c, a contrast of 7 points.", "The absorption of a small sphere of it in water has no strong, clear peak between 0.5 and 5 eV, but rises to 98 μm² per μm³ by 5 eV. The sphere's plasmon needs ε₁ near −3.5 and a small ε₂.", "From 0.55 eV to 1.25 eV, ε₁ is negative for one polarisation and positive for another, and that is the widest of several such stretches. But to count as hyperbolic it has to be larger in size than ε₂ in both, and no such range is 0.05 eV wide. Within that stretch it comes nearest at 1.13 eV, where ε is −9.5 + 39i across c and 13 + 52i along c."]}, "run_times": {"this_property": ["r²SCAN single point with independent-particle optics (14 atoms, 405 k-points, 126 empty bands): 72 min on 16 vCPUs (AMD EPYC)."]}}